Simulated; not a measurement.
{"formula": "Cs5Au4Br", "space_group": "Immm", "property": "orbital make-up of the electronic states", "method": {"name": "r²SCAN, with Löwdin's projections of the states", "program": "our DFT code", "known_error": "In our tests on 61 crystals, our DFT code and VASP agreed within 0.05 eV on a centre and 1 point on a share nine times in ten, but another choice of orbitals often changes a share by 10 to 60% of itself, and typically moves a centre by 0.1 eV, or by 0.3 for an early metal's d and 0.7 for a metal's p."}, "notes": ["Our DFT code projects the states on free atoms' orbitals, made orthogonal by Löwdin's method, and our own script averages over energy, so counts and shares are approximate.", "A shell's centre is the mean energy of the middle 80% of its filled states, over all its element's atoms, and its marks are the means around their 10% and 90% points. Its count includes its share of the bonds, so a formally empty shell has one too.", "Energies are from the valence-band top, and states are counted down to −12 eV, or −17 for Cs 5p and Br 4p. A shell may have gaps between its marks, so its centre is a mean and needn't be a level. Weight in a distant band can pull a mark far out, and the centre too.", "The shares of the highest filled and the lowest empty state are means over any states that are degenerate with them. Those within 0.3 eV can differ, since a flatter band nearby can outweigh that state.", "The empty d shell of Cs isn't projected on, so the other atoms' shares take in part of that weight.", "These states are calculated without spin–orbit coupling, which would split Au 5d, Br 4p and Cs 5p.", "The remaining notes are on the crystal's structure and ground state.", "In an intermetallic compound, boride, carbide or silicide of a transition metal, the gap in r²SCAN can be too wide as well as too narrow."], "caution": "Some of these results are doubtful; see the notes after them.", "structure": {"cell": {"a": 5.145, "b": 7.282, "c": 25.798}, "sites": [["Cs", "2a", 0, 0, 0], ["Cs", "4i", 0, 0, 0.2001], ["Cs", "4i", 0, 0, 0.4001], ["Au", "4j", 0.5, 0, 0.1003], ["Au", "4j", 0.5, 0, 0.2996], ["Br", "2d", 0.5, 0, 0.5]], "relaxed_in": "r²SCAN", "starting_structure": "a calculated one from the Alexandria database"}, "values": {"filled_shells": {"Cs 5p": {"electrons_per_atom": 6.0, "centre_eV": -7.7, "lower_mark_eV": -7.8, "upper_mark_eV": -7.6}, "Au 5d": {"electrons_per_atom": 10.0, "centre_eV": -1.31, "lower_mark_eV": -1.4, "upper_mark_eV": -1.2}, "Br 4p": {"electrons_per_atom": 5.8, "centre_eV": -1.62, "lower_mark_eV": -1.8, "upper_mark_eV": -1.4}}, "shares_within_0.3_eV_of_the_valence_band_top_percent": {"Au 5d": 1, "Br 4p": 1, "the rest": 98}, "shares_within_0.3_eV_of_the_conduction_band_bottom_percent": {"Br 4p": 1, "the rest": 99}, "shares_of_the_highest_filled_state_percent": {"Au 5d": 1, "the rest": 99}, "shares_of_the_lowest_empty_state_percent": {"Br 4p": 1, "the rest": 99}}, "ground_state": {"method": "r²SCAN", "program": "our DFT code", "energy_above_hull_meV_per_atom": 53, "magnetic_order": "none"}, "notes_on_the_results": {"notes": ["The highest energy at which Cs 5p holds most of the states is −7.56 eV, and the next band begins 5.70 eV above that.", "The rest of the states lies in shells that aren't named, such as most elements' outer s, or in no orbital, as between the atoms. At the valence-band top and conduction-band bottom it is so large that the named shells are a poor description. Most metals' empty p shells aren't projected on, so their neighbours' counts and shares take in part of that weight."]}, "run_times": {"this_property": ["Our DFT code, r²SCAN single point with density of states (10 atoms, 5×5×5 k-mesh, 11×11×11 k-mesh for the density of states): 90 s on 16 vCPUs (Intel Xeon)."]}}